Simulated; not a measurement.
{"formula": "Al2CS", "space_group": "P-4m2", "property": "point defect", "of": {"defect": "C on S's site"}, "method": {"name": "HSE06 supercell at one k-point, with the atoms held where r²SCAN left them after a search in PBEsol, and corrected for its size", "program": "VASP 6.6.1, with our DFT code for the band gap and the permittivities, and pydefect 0.10.1 for the correction"}, "notes": ["Charges from +4 to −2 were calculated, in a supercell of 64 atoms whose images lie 10.3 Å apart. There, at one mean-value k-point, away from Γ, VASP relaxed 23 defect structures with PBEsol, and then, with r²SCAN, the best at each charge that the defect held. A relaxation stops, often at its first step in the second functional, once it is predicted to gain under 4 meV more in the first or 8 meV in the second, and that gain is counted. One that runs out of steps may have up to 50 meV left. The size correction (after Kumagai and Oba) uses a static permittivity of 9.4 to 11.0 by axis.", "Each charge's spin was chosen at a k-point that splits degenerate levels, and in PBEsol unless another came close there, so a higher one may be the true one. Only the nearest neighbours are listed, so longer bonds may be left out."], "caution": "Some of these results are doubtful; see the notes after them.", "values": {"host_band_gap_eV": 1.19, "stable_charges": [0, -1], "transition_levels": [{"charges": "0/-1", "above_valence_band_eV": 0.46, "below_conduction_band_eV": 0.73}]}, "structure": {"cell": {"a": 3.443, "c": 5.131}, "sites": [["Al", "2g", 0, 0.5, 0.1885], ["C", "1a", 0, 0, 0], ["S", "1c", 0.5, 0.5, 0.5]], "relaxed_in": "r²SCAN", "starting_structure": "a calculated one from the Open Quantum Materials Database"}, "ground_state": {"method": "r²SCAN", "program": "our DFT code", "energy_above_hull_meV_per_atom": 48, "magnetic_order": "none"}, "notes_on_the_results": {"notes": ["VASP then ran HSE06 on four of the defect's structures and on the perfect cell, with the atoms held. Those are the states that were stable in r²SCAN or might become so, and the hybrid hasn't tested any other charge. The valence-band top is the perfect cell's highest level, moved by r²SCAN's step from its k-point to the true top, and the gap of 1.2 eV is HSE06's by our DFT code.", "A carrier is widely spread in the hybrid. In so small a cell its exchange with itself and the size correction then make its level too deep, so that isn't settled.", "A charge of +1 isn't counted, since its last carriers are probably the band's own, which only so small a cell holds near the defect.", "As the Fermi level rises through the gap, the defect's charge seems to go from +1 to 0, then −1. (+1/0) isn't settled, and came out 0.02 eV above the valence-band top and 1.17 eV below the conduction-band bottom. (0/−1) lies 0.46 eV above the valence-band top and 0.73 eV below the conduction-band bottom.", "Counting from the valence-band top, the study from r²SCAN's energies, in the same gap, has (0/−1) at 0.71 eV.", "At a charge of −1, with one unpaired electron and 55% of the atoms' spin on one C, it has 4 Al at 2.02 to 2.11 Å, where S had 4 Al at 2.35 Å. At a charge of 0, with two unpaired electrons and 49% of the atoms' spin on one C, it has 4 Al at 2.06 to 2.12 Å, where S had 4 Al at 2.35 Å. At a charge of +1, with three unpaired electrons and 38% of the atoms' spin on one C, it has 4 Al at 2.12 to 2.15 Å, where S had 4 Al at 2.35 Å.", "At a charge of +1 a carrier has a wide orbital, which in so small a cell gains up to 0.13 eV too much by exchange with itself, so it may be bound that much less.", "The remaining notes are on the crystal's structure and ground state.", "The crystal lies 48 meV per atom above another structure of this formula, one from OQMD in space group I-42d.", "At its size, the gap in r²SCAN is typically 20 to 40% too narrow, by our tests, and can be under half the real one."], "on_the_method": {"known_error": "This sort of defect wasn't checked systematically, but donors' levels deeper than 0.1 eV were 0.3 eV from measured ones on average, and anion vacancies' 0.5 eV."}}, "run_times": {"this_property": ["Our DFT code, r²SCAN single point (4 atoms, 150 k-points): 5 s on 4 vCPUs (Intel Xeon).", "Our DFT code, HSE06 single point with band energies (4 atoms, 256 k-points, bands at 1 k-point): 13 s on 16 vCPUs (Intel Xeon).", "Our DFT code, r²SCAN single point with band energies (4 atoms, 432 k-points, bands at 4 k-points): 8 s on 4 vCPUs (Intel Xeon).", "Our DFT code, r²SCAN DFPT Γ-point phonons, permittivity and Born charges with their ground state (4 atoms, 256 k-points, further k-points of its own for the field's response): 20 s on 4 vCPUs (AMD EPYC).", "pydefect, finite-size charge corrections, 28 runs: 1 to 3 s each on 4 vCPUs, summing to 64 s.", "Its runs, timed or not, include those on the perfect crystal, and the semilocal search for the defect's structures."]}}